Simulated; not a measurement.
{"formula": "BaSrZr2O6", "space_group": "Cmmm", "property": "large polarons", "method": {"name": "r²SCAN, by Fröhlich's model and Feynman's solution of it, from the band masses, the Born charges and the vibrations at Γ", "program": "dft", "known_error": "In our tests on six simple semiconductors and halides, the electrons' coupling lay within 20% of the value that follows from measurements in five (listed by Devreese, arXiv:cond-mat/0004497) and was half of it in CuCl (whose measured phonon we took from memory), and holes, edges of d or f bands and compounds of Pb, Bi or Po weren't tested."}, "notes": ["The remaining notes are on the crystal's structure and ground state.", "The gap in r²SCAN is typically 20 to 30% too narrow, by our tests."], "caution": "Some of these results are doubtful; see the notes after them.", "structure": {"cell": {"a": 8.279, "b": 8.332, "c": 4.196}, "sites": [["Ba", "2a", 0, 0, 0], ["Sr", "2b", 0.5, 0, 0], ["Zr", "4f", 0.25, 0.25, 0.5], ["O", "4e", 0.25, 0.25, 0], ["O", "4h", 0.2881, 0, 0.5], ["O", "4j", 0, 0.218, 0.5]], "relaxed_in": "r²SCAN", "starting_structure": "a calculated one from the Materials Project"}, "values": {"electron_frohlich_coupling": null, "electron_polaron_binding_meV": null, "electron_polaron_mass_m_e": null, "hole_frohlich_coupling": null, "hole_polaron_binding_meV": null, "hole_polaron_mass_m_e": null, "mean_longitudinal_polar_phonon_meV": null}, "ground_state": {"method": "r²SCAN", "program": "dft", "energy_above_hull_meV_per_atom": 22, "magnetic_order": "none"}, "notes_on_the_results": {"notes": ["A vibration at Γ is imaginary, at 28i cm⁻¹, so the crystal would distort. That vibration's kinetic energy is 69% Sr and 23% O. The model can't be solved with that vibration. ε∞, which doesn't depend on the vibrations, is 4.36."]}, "run_times": {"this_property": ["r²SCAN DFPT Γ-point phonons, permittivity and Born charges with their ground state (10 atoms, 64 k-points, further k-points of its own for the field's response): 57 s on 4 vCPUs (Intel Xeon 6975P-C).", "r²SCAN single point with band energies, 5 runs (10 atoms, 64 k-points): from 8 s (bands at 4 k-points) to 17 s (bands at 56 k-points) on 4 vCPUs, summing to 59 s.", "Together these used 7.7 vCPU-minutes."]}}